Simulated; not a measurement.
{"formula": "Ba3InAl2O8", "space_group": "C2/m", "property": "relaxed structure and formation energy", "method": {"name": "r²SCAN", "program": "dft", "known_error": "On oxides and halides in our tests, it missed measured formation enthalpies by 0.07 eV per atom and volumes by 1% on average. Its competing phases and elements may have used any of our builds. Put on one zero, their energies agreed within 0.13 meV per atom in nine of ten, but about one magnetic run in fifty ended in another state."}, "notes": ["A learned potential took the relaxation's first steps, and DFT finished it. No distortion of lower symmetry was looked for, except any that an order of spins or orbitals brings, so the crystal may be unstable against one.", "The hull is built from a list of measured and predicted phases of these elements, in the same method. Most of those were relaxed by a learned potential and then loosely by DFT, which in a few left the potential's cell as it was.", "A label such as Ba1 counts that element's sites, in the structure's order.", "The formation energy is relative to bcc Ba, tetragonal In, fcc Al and O₂ molecules.", "Our list of phases has no other structure of this formula, so none was compared.", "Where the moments lie on non-metals, the gap in r²SCAN can be far narrower than a hybrid functional's.", "r²SCAN can choose the wrong magnetic order, or give one to a crystal that really has none."], "caution": "Some of these results are doubtful; see the notes after them.", "values": {"formation_energy_eV_per_atom": -2.789, "energy_above_hull_meV_per_atom": 70, "cohesive_energy_eV_per_atom": 5.53, "band_gap_eV": 1.21, "gap_is_direct": false, "least_direct_gap_eV": 1.3, "density_g_per_cm3": 5.51, "volume_Å3_per_atom": 15.26, "magnetic_order": "ferromagnetic", "kind_of_order_is_decided_in_this_method": false, "net_moment_μB_per_formula_unit": 1.0, "dimensions_of_bonding": 3, "is_polar": false, "nearest_neighbours_Å": {"Al–O": 1.75, "In–O": 2.15, "Ba–O": 2.55}, "neighbours": {"Ba1": "10 O (2 at 2.81, 4 at 2.98 and 4 at 3.12 Å)", "Ba2": "9 O at 2.55 to 2.97 Å [1 more O at 3.33 Å]", "In": "6 O (4 at 2.15 and 2 at 2.23 Å) [InO₆ octahedron, angles 86 to 94°]", "Al": "4 O (2 at 1.75 and 2 at 1.76 Å) [AlO₄ tetrahedron]", "O1": "1 Al at 1.76 Å, 1 In at 2.23 Å (Al–O–In 149°) and 3 Ba (1 at 2.81 and 2 at 2.90 Å)", "O2": "1 Al at 1.76 Å and 3 Ba (1 at 2.55 and 2 at 3.12 Å)", "O3": "1 Al at 1.75 Å, 1 In at 2.15 Å (Al–O–In 168°) and 4 Ba at 2.82 to 2.98 Å"}, "shortest_distances_of_other_pairs_Å": {"Ba–Al": 3.19, "Ba–In": 3.52, "In–Al": 3.84}, "lowest_mixture_of_other_formulas": [{"formula": "Ba2InAlO5", "space_group": "Imma", "share_of_atoms": 0.643, "formation_energy_eV_per_atom": -2.806, "structure_is_by_analogy": true}, {"formula": "BaAl2O4", "space_group": "P6_3", "share_of_atoms": 0.25, "formation_energy_eV_per_atom": -3.326, "structure_is_from": "the Materials Project"}, {"formula": "BaO2", "space_group": "I4/mmm", "share_of_atoms": 0.107, "formation_energy_eV_per_atom": -2.087, "structure_is_from": "the Materials Project"}], "energy_above_that_mixture_meV_per_atom": 70}, "structure": {"cell": {"a": 10.044, "b": 5.758, "c": 7.405, "beta": 93.69}, "sites": [["Ba", "2a", 0, 0, 0], ["Ba", "4i", 0.3322, 0, 0.3339], ["In", "2c", 0, 0, 0.5], ["Al", "4i", 0.3415, 0, 0.7649], ["O", "4i", 0.1683, 0, 0.7114], ["O", "4i", 0.3811, 0, 0], ["O", "8j", 0.0915, 0.2537, 0.3353]], "relaxed_in": "r²SCAN", "before_relaxation": {"source": "a calculated one from the Alexandria database", "space_group": "P-3m1", "cell": {"a": 5.858, "c": 7.535}, "sites": [["Ba", "1a", 0, 0, 0], ["Ba", "2d", "1/3", "2/3", 0.3337], ["In", "1b", 0, 0, 0.5], ["Al", "2d", "1/3", "2/3", 0.7644], ["O", "2d", "1/3", "2/3", 0.9966], ["O", "6i", 0.1702, 0.8298, 0.679]]}}, "notes_on_the_results": {"notes": ["The crystal's relaxation began in space group P-3m1 with 14 atoms in the primitive cell, and didn't keep that symmetry.", "Through its 10 O, Ba1 shares faces with 4 Ba and 2 In, edges with 4 Ba and 4 Al, and corners with 4 Ba and 2 Al. Through its 9 O, Ba2 shares faces with 3 Ba and 2 In, edges with 3 Ba, 1 In and 4 Al, and corners with 8 Ba and 1 Al. Through its 6 O, In shares faces with 6 Ba, edges with 2 Ba, and corners with 6 Al. Through its 4 O, Al shares edges with 6 Ba, and corners with 2 Ba and 3 In.", "The Ba₂InAlO₅ in the mixture lies 18 meV per atom below a measured form, which is in space group P6_3/mmc (COD 2002468).", "The magnetic order is undecided, since the lowest states are too close to rank with confidence.", "The gap depends on the order: in r²SCAN and on the same k-points, another state, with opposed spins and no net moment, has a gap that is 0.09 eV wider.", "The band gap is indirect, from Γ to a point near k = (0.93, 0, −0.26). Both edges of the gap belong to the minority spin. The least direct gap within one spin lies at the zone-boundary point k = (1, 0, 0). Here k is in the reciprocal axes of the conventional cell."]}, "run_times": {"relaxation_and_ground_state": ["The learned potential PET-MAD, first guess at the structure, which DFT may not use (14 atoms): 15 s on 4 vCPUs (AMD EPYC).", "r²SCAN single point, 3 runs (14 atoms): from 11 s (144 k-points, light settings) to 16 s (144 k-points, spin-polarised, light settings) on 4 vCPUs, summing to 40 s.", "r²SCAN single point, 16 runs (spin-polarised): from 7 s (14 atoms, 240 k-points, light settings) to 90 s (56 atoms, 144 k-points) on 16 vCPUs, summing to 7.0 min.", "r²SCAN relaxation, 4 runs (spin-polarised): from 15 s (14 atoms, 240 k-points, 5 steps) to 3.1 min (56 atoms, 54 k-points, 10 steps) on 16 vCPUs (AMD EPYC), summing to 4.4 min.", "r²SCAN single point (14 atoms, 144 k-points, spin-polarised, light settings): 67 s on 4 vCPUs (Intel Xeon).", "r²SCAN single point with band energies, 2 runs (14 atoms, 180 k-points, spin-polarised): 19 s (bands at 107 k-points) and 22 s (bands at 48 k-points) on 16 vCPUs (AMD EPYC).", "Together these used 3.4 vCPU-hours."]}}